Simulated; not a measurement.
{"formula": "CaLaIn", "space_group": "P6_3/mmc", "property": "Bader charges", "method": {"name": "r²SCAN, with Bader's analysis of the density", "program": "our DFT code", "known_error": "In our tests on over 100 crystals, our DFT code's and VASP's mean charges of an element differed by 0.01 e in the median, and by about 0.3 e at most, in perchlorates, where our DFT code's match a calculation with all the electrons."}, "notes": ["A Bader charge is not an oxidation state: in a salt it's usually smaller, and in an alloy it also counts how the atoms share the space.", "Our own script averages the atoms' charges, and gives any maximum of the density on a bond between two like atoms of a non-metal or metalloid to those atoms.", "Electrons between the atoms, as in an electride, count as an atom's unless the density has a maximum there."], "structure": {"cell": {"a": 5.603, "c": 7.108}, "sites": [["Ca", "2a", 0, 0, 0], ["La", "2c", "1/3", "2/3", 0.25], ["In", "2d", "1/3", "2/3", 0.75]], "relaxed_in": "r²SCAN", "starting_structure": "a calculated one from the Open Quantum Materials Database"}, "values": {"mean_charges_e": {"Ca": 1.2, "La": 1.07, "In": -2.27}, "mean_basin_volumes_Å3": {"Ca": 17.6, "La": 29.1, "In": 50.0}}, "ground_state": {"method": "r²SCAN", "program": "our DFT code", "energy_above_hull_meV_per_atom": 0, "magnetic_order": "none"}, "run_times": {"this_property": ["Our DFT code, r²SCAN single point with Bader charges (6 atoms, 567 k-points): 13 s on 4 vCPUs (AMD EPYC)."]}}